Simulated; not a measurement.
{"series": "Ions by the loss of F from MF2(NMe2), in the gas", "what_changes": "the central atom, M", "about": "These values are gathered from the members' own records, and the series may have further members that aren't given here. A pair of members is compared in the methods that have both. The methods disagree on it if two put it in opposite orders, each by more than any stated margin, and it's otherwise too close to tell if one is within that margin. Signs are counted likewise. A percentage is null where the mean size is within the margin. Agreement between methods doesn't show that they're right.", "quantities": [{"quantity": "the threshold at 0 K of dissociative attachment, with the electron on what is lost, in eV", "methods_and_checks": ["A threshold is the least energy that an electron has to bring for the parts at rest, with no barrier or resonance calculated, and a negative one means that the step gives out energy. Single points in PySCF, in a triple-zeta basis with diffuse functions (quadruple zeta for CCSD(T)), on ωB97X-D3(BJ) structures, with a shared spin–orbit shift and, unless the value is vertical, zero-point energy. A member may never have been made. Each ion has the lowest form that any start reached. Other isomers weren't searched for, and may lie lower. Thresholds of attachment aren't checked against measurements."], "members": [{"member": "e⁻ + TiF2(NMe2) → TiF(NMe2) + F⁻", "ωB97M-V": 3.2, "PBE0-D3(BJ)": 3.19, "r²SCAN-D4": 3.33, "B2GP-PLYP-D3(BJ)": 3.21, "CCSD(T)": 3.36}, {"member": "e⁻ + ZrF2(NMe2) → ZrF(NMe2) + F⁻", "note": "The methods disagree on the spin of ZrF(NMe2): the singlet is lower in ωB97M-V, by up to 0.04 eV. The relaxed ZrF(NMe2) is taken as the triplet in every method.", "ωB97M-V": 3.73, "PBE0-D3(BJ)": 3.64, "r²SCAN-D4": 3.7, "B2GP-PLYP-D3(BJ)": 3.69, "CCSD(T)": 3.74}, {"member": "e⁻ + HfF2(NMe2) → HfF(NMe2) + F⁻", "ωB97M-V": 3.35, "PBE0-D3(BJ)": 3.57, "r²SCAN-D4": 3.93, "B2GP-PLYP-D3(BJ)": 3.39, "CCSD(T)": 3.28}, {"member": "e⁻ + SiF2(NMe2) → SiF(NMe2) + F⁻", "ωB97M-V": 0.98, "PBE0-D3(BJ)": 1.26, "r²SCAN-D4": 1.43, "B2GP-PLYP-D3(BJ)": 1.12, "CCSD(T)": 1.11}], "agreement": {"margin": 0.05, "all methods": {"on_each_member's_sign": {"agree": 4, "disagree": 0}, "on_each_pair's_order": {"agree": 4, "disagree": 2}}, "PBE0-D3(BJ) against ωB97M-V": {"on_each_member's_sign": {"agree": 4, "disagree": 0}, "on_each_pair's_order": {"agree": 6, "disagree": 0}, "mean_difference": 0.1, "mean_absolute_difference_as_percent_of_the_mean_size": 5.3, "mean_absolute_difference_in_changes_between_members_as_percent_of_their_mean_size": 16.0}, "r²SCAN-D4 against ωB97M-V": {"on_each_member's_sign": {"agree": 4, "disagree": 0}, "on_each_pair's_order": {"agree": 5, "disagree": 1}, "mean_difference": 0.283, "mean_absolute_difference_as_percent_of_the_mean_size": 10.6, "mean_absolute_difference_in_changes_between_members_as_percent_of_their_mean_size": 25.6}, "B2GP-PLYP-D3(BJ) against ωB97M-V": {"on_each_member's_sign": {"agree": 4, "disagree": 0}, "on_each_pair's_order": {"agree": 6, "disagree": 0}, "mean_difference": 0.0375, "mean_absolute_difference_as_percent_of_the_mean_size": 2.0, "mean_absolute_difference_in_changes_between_members_as_percent_of_their_mean_size": 6.8}, "CCSD(T) against ωB97M-V": {"on_each_member's_sign": {"agree": 4, "disagree": 0}, "on_each_pair's_order": {"agree": 5, "disagree": 1}, "mean_difference": 0.0575, "mean_absolute_difference_as_percent_of_the_mean_size": 3.3, "mean_absolute_difference_in_changes_between_members_as_percent_of_their_mean_size": 9.6}}}, {"quantity": "the threshold at 0 K of dissociative ionisation, in eV", "methods_and_checks": ["A threshold is the least energy that an electron has to bring for the parts at rest, with no barrier or resonance calculated, and a negative one means that the step gives out energy. Single points in PySCF, in a triple-zeta basis with diffuse functions (quadruple zeta for CCSD(T)), on ωB97X-D3(BJ) structures, with a shared spin–orbit shift and, unless the value is vertical, zero-point energy. A member may never have been made. Each ion has the lowest form that any start reached. Other isomers weren't searched for, and may lie lower. The check that follows covers only the members that are marked as within it. On 16 measured thresholds of dissociative ionisation (of halomethanes, three hydrides and three carbonyls), ωB97M-V is off by a mean of 0.25 eV (2.1%), which passes the limit of 3% that was set beforehand, as do its trends."], "members": [{"member": "e⁻ + TiF2(NMe2) → TiF(NMe2)⁺ + F + 2 e⁻", "ωB97M-V": 13.03, "PBE0-D3(BJ)": 12.93, "r²SCAN-D4": 13.17, "B2GP-PLYP-D3(BJ)": 13.04, "CCSD(T)": 13.23}, {"member": "e⁻ + ZrF2(NMe2) → ZrF(NMe2)⁺ + F + 2 e⁻", "ωB97M-V": 13.06, "PBE0-D3(BJ)": 12.94, "r²SCAN-D4": 13.04, "B2GP-PLYP-D3(BJ)": 13.06, "CCSD(T)": 13.13}, {"member": "e⁻ + HfF2(NMe2) → HfF(NMe2)⁺ + F + 2 e⁻", "ωB97M-V": 13.28, "PBE0-D3(BJ)": 13.11, "r²SCAN-D4": 13.31, "B2GP-PLYP-D3(BJ)": 13.19, "CCSD(T)": 13.3}, {"member": "e⁻ + SiF2(NMe2) → SiF(NMe2)⁺ + F + 2 e⁻", "ωB97M-V": 13.27, "PBE0-D3(BJ)": 13.23, "r²SCAN-D4": 13.33, "B2GP-PLYP-D3(BJ)": 13.25, "CCSD(T)": 13.36}], "agreement": {"margin": 0.05, "all methods": {"on_each_member's_sign": {"agree": 4, "disagree": 0}, "on_each_pair's_order": {"agree": 4, "disagree": 0, "too_close_to_tell": 2}}, "PBE0-D3(BJ) against ωB97M-V": {"on_each_member's_sign": {"agree": 4, "disagree": 0}, "on_each_pair's_order": {"agree": 4, "disagree": 0, "too_close_to_tell": 2}, "mean_difference": -0.107, "mean_absolute_difference_as_percent_of_the_mean_size": 0.8, "mean_absolute_difference_in_changes_between_members_as_percent_of_their_mean_size": 42.7}, "r²SCAN-D4 against ωB97M-V": {"on_each_member's_sign": {"agree": 4, "disagree": 0}, "on_each_pair's_order": {"agree": 4, "disagree": 0, "too_close_to_tell": 2}, "mean_difference": 0.0525, "mean_absolute_difference_as_percent_of_the_mean_size": 0.5, "mean_absolute_difference_in_changes_between_members_as_percent_of_their_mean_size": 53.1}, "B2GP-PLYP-D3(BJ) against ωB97M-V": {"on_each_member's_sign": {"agree": 4, "disagree": 0}, "on_each_pair's_order": {"agree": 4, "disagree": 0, "too_close_to_tell": 2}, "mean_difference": -0.025, "mean_absolute_difference_as_percent_of_the_mean_size": 0.2, "mean_absolute_difference_in_changes_between_members_as_percent_of_their_mean_size": 33.3}, "CCSD(T) against ωB97M-V": {"on_each_member's_sign": {"agree": 4, "disagree": 0}, "on_each_pair's_order": {"agree": 4, "disagree": 0, "too_close_to_tell": 2}, "mean_difference": 0.095, "mean_absolute_difference_as_percent_of_the_mean_size": 0.7, "mean_absolute_difference_in_changes_between_members_as_percent_of_their_mean_size": 58.3}}}, {"quantity": "the threshold at 0 K of dissociative attachment, with the electron on what remains, in eV", "methods_and_checks": ["A threshold is the least energy that an electron has to bring for the parts at rest, with no barrier or resonance calculated, and a negative one means that the step gives out energy. Single points in PySCF, in a triple-zeta basis with diffuse functions (quadruple zeta for CCSD(T)), on ωB97X-D3(BJ) structures, with a shared spin–orbit shift and, unless the value is vertical, zero-point energy. A member may never have been made. Each ion has the lowest form that any start reached. Other isomers weren't searched for, and may lie lower. Thresholds of attachment aren't checked against measurements."], "members": [{"member": "e⁻ + TiF2(NMe2) → TiF(NMe2)⁻ + F", "note": "In the reference determinant of CCSD(T), TiF(NMe2)⁻ is a mixture of spins (⟨S²⟩ is 0.99, against 0.75 for a pure doublet), which makes CCSD(T) and B2GP-PLYP-D3(BJ) less sure.", "ωB97M-V": 5.89, "PBE0-D3(BJ)": 5.95, "r²SCAN-D4": 6.2, "B2GP-PLYP-D3(BJ)": 6.12, "CCSD(T)": 6.0}, {"member": "e⁻ + ZrF2(NMe2) → ZrF(NMe2)⁻ + F", "ωB97M-V": 6.29, "PBE0-D3(BJ)": 6.28, "r²SCAN-D4": 6.43, "B2GP-PLYP-D3(BJ)": 6.35, "CCSD(T)": 6.22}, {"member": "e⁻ + HfF2(NMe2) → HfF(NMe2)⁻ + F", "ωB97M-V": 6.37, "PBE0-D3(BJ)": 6.33, "r²SCAN-D4": 6.59, "B2GP-PLYP-D3(BJ)": 6.42, "CCSD(T)": 6.32}], "agreement": {"margin": 0.05, "all methods": {"on_each_member's_sign": {"agree": 3, "disagree": 0}, "on_each_pair's_order": {"agree": 2, "disagree": 0, "too_close_to_tell": 1}}, "PBE0-D3(BJ) against ωB97M-V": {"on_each_member's_sign": {"agree": 3, "disagree": 0}, "on_each_pair's_order": {"agree": 2, "disagree": 0, "too_close_to_tell": 1}, "mean_difference": 0.00333, "mean_absolute_difference_as_percent_of_the_mean_size": 0.6, "mean_absolute_difference_in_changes_between_members_as_percent_of_their_mean_size": 20.8}, "r²SCAN-D4 against ωB97M-V": {"on_each_member's_sign": {"agree": 3, "disagree": 0}, "on_each_pair's_order": {"agree": 3, "disagree": 0}, "mean_difference": 0.223, "mean_absolute_difference_as_percent_of_the_mean_size": 3.6, "mean_absolute_difference_in_changes_between_members_as_percent_of_their_mean_size": 35.4}, "B2GP-PLYP-D3(BJ) against ωB97M-V": {"on_each_member's_sign": {"agree": 3, "disagree": 0}, "on_each_pair's_order": {"agree": 3, "disagree": 0}, "mean_difference": 0.113, "mean_absolute_difference_as_percent_of_the_mean_size": 1.8, "mean_absolute_difference_in_changes_between_members_as_percent_of_their_mean_size": 37.5}, "CCSD(T) against ωB97M-V": {"on_each_member's_sign": {"agree": 3, "disagree": 0}, "on_each_pair's_order": {"agree": 3, "disagree": 0}, "mean_difference": -0.00333, "mean_absolute_difference_as_percent_of_the_mean_size": 1.2, "mean_absolute_difference_in_changes_between_members_as_percent_of_their_mean_size": 37.5}}}]}